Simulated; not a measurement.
{"material": "ZnO with Be on 41.7% of the cation sites, stress-free", "series": ["ZnO with 20 X on cation sites, in a cell of 48 formula units, stress-free: the element X changes", "ZnO with n Be on cation sites, in a cell of 48 formula units, stress-free: the number n changes"], "method": "Plane-wave PAW DFT in our DFT code, with static nuclei, in a neutral periodic cell of 48 formula units, Zn28Be20O48. Structures were searched with the learned potential PET-MAD, which also proposed the steps, and relaxed on r²SCAN+rVV10's forces at the k-point (¼, ¼, ¼). Values in r²SCAN, PBEsol and LDA are each relaxed again in that functional, on its own lattice, and HSE06's are single points on the r²SCAN+rVV10 structures. Energies, gaps and charges are taken on four k-points that include Γ, after a search for lower electronic states, which also tries spin in the main method, and in the others if the gap is narrow. A gap is between the last filled and the first empty level there, a defect's included. The smooth cutoff is centred at 570 eV, or 510 eV in HSE06. The cell's size and c/a are free, and it keeps its hexagonal shape. The cations are in one fixed quasi-random arrangement. Coordinations are Hoppe's effective ones, with their weighted bond lengths. The dopants' and vacancies' sites aren't searched again in the reversed state, so it can differ in energy. Uniform reversal is a climbing elastic band on which the columns of atoms along c are held in step. The atoms are otherwise free. A barrier is its top over the starting state. That top wasn't tested for a second unstable direction, so a lower way may lie beside it. The polarisation is half the charge that a reversal moves along c, by Berry phases. Those phases, and the images' and the reversed state's energies, are at (¼, ¼, ¼). The steepest slope is the field along c at which the band's own path would run downhill throughout. Nothing is relaxed in a field, so it only estimates the intrinsic coercive field. Real films switch by nuclei and moving walls, at lower fields. The free path holds no atoms, and its barrier depends on the cell's size. It was searched with PET-MAD, on which its way between the saddles rests. The other methods have only the saddle that is highest in the main one.", "known_errors": ["The checks against measurements give mean differences, for r²SCAN+rVV10 unless another method is named. Our marks were set beforehand. A value's is in brackets, and changes between compositions or stresses have to be within 50% of their size, with 80% going the right way.", "The polarisation, against the remanent one of AlScN, AlBN, AlYN, AlGdN, GaScN and ZnMgO films: 7% off on 15 values (mark 10%); the changes are 37% off; 6 of 6 go the right way. This met our marks.", "The steepest slope of a uniform reversal's energy against its polarisation, in stress-free cells, against alloy films' coercive fields: 4.0 times as large on 9 values (mark 50%). This missed our marks. In clamped AlScN it's 6 times. Films switch by nuclei and moving walls.", "That slope's relative changes, against those of coercive fields: the changes are 39% off; 12 of 14 go the right way. This met our marks.", "Barriers have no measured values. Other dopants weren't checked, nor the effects of vacancies.", "VASP's r²SCAN+rVV10 differs by 1% on 6 barriers (of 228 meV per formula unit on average).", "In undoped crystals, on 24 barriers (of 409 meV per formula unit on average), the differences from the RPA are 3% for r²SCAN+rVV10, 4% for r²SCAN, 8% for PBEsol, 4% for LDA and 2% for HSE06.", "The free path is searched twice, the second time harder, and the lower sound one is kept. ", "Our DFT code warns that the Berry phases' mesh is coarse, but 2×2×4 k-points changed 7 polarisations by 0.2% at most.", "Another quasi-random arrangement of the dopants changed 12 uniform barriers by 4% on average, and 19 meV per formula unit at most."], "doubts": ["Some of these results are doubtful; see the notes after them."], "starting_state": {"r²SCAN+rVV10": {"a_A": 2.998, "c_A": 4.858, "c_over_a": 1.62, "mean_u": 0.3777, "least_and_most_buckling_of_a_column_A": [0.46, 0.8], "volume_per_cation_site_A3": 18.9, "by_element": {"Zn": {"coordination": 4.0, "bond_A": 1.948, "bader_charge_e": 1.28}, "Be": {"coordination": 3.9, "bond_A": 1.682, "bader_charge_e": 1.76}, "O": {"coordination": 3.3, "bond_A": 1.781, "bader_charge_e": -1.48}}}, "gap_eV": {"r²SCAN+rVV10": 2.67, "HSE06": 4.01}}, "uniform_reversal": {"by the layered hexagonal structure": {"motion": "Each buckled layer flattens, and buckles the other way.", "barrier_meV_per_formula_unit": {"r²SCAN+rVV10": 223.4, "r²SCAN": 215.7, "PBEsol": 221.5, "LDA": 240.3, "HSE06": 211.6}, "polarisation_uC_per_cm2": {"r²SCAN+rVV10": 99.7, "r²SCAN": 99.0, "PBEsol": 99.8, "LDA": 102.5}, "steepest_slope_as_a_field_there_and_back_MV_per_cm": {"r²SCAN+rVV10": [30.4, 31.6], "r²SCAN": [29.7, 31.2], "PBEsol": [29.7, 30.9], "LDA": [32.4, 33.5]}, "reversed_state's_energy_meV_per_formula_unit": {"r²SCAN+rVV10": 1.2, "r²SCAN": 1.0, "PBEsol": 0.9, "LDA": 1.0}, "r²SCAN+rVV10": {"anions'_mean_travel_against_the_cations_A": 1.189, "effective_charge_of_an_anion_over_that_travel_e": -1.98, "images": {"charge_switched_uC_per_cm2": [0.0, 3.4, 11.8, 27.4, 48.7, 74.9, 104.8, 130.7, 154.1, 173.7, 188.1, 196.3, 199.5], "energy_meV_per_formula_unit": [0.0, 5.2, 29.5, 84.1, 153.3, 205.9, 223.5, 204.7, 149.0, 80.5, 29.1, 5.6, 1.2], "largest_force_left_eV_per_A": 0.04}}, "top": {"r²SCAN+rVV10": {"a_A": 3.075, "c_A": 4.791, "c_over_a": 1.558, "mean_u": 0.5067, "least_and_most_buckling_of_a_column_A": [-0.05, -0.02], "volume_per_cation_site_A3": 19.62, "by_element": {"Zn": {"coordination": 3.7, "bond_A": 1.945, "bader_charge_e": 1.3}, "Be": {"coordination": 3.1, "bond_A": 1.619, "bader_charge_e": 1.76}, "O": {"coordination": 2.6, "bond_A": 1.721, "bader_charge_e": -1.5}}}, "gap_eV": {"r²SCAN+rVV10": 2.59, "HSE06": 3.95}}}}, "lowest_free_path_found": {"search": "PET-MAD relaxed 10 paths, towards 1 reversed state. The one that was kept, by its r²SCAN+rVV10 top, began as the route by the layered hexagonal structure, taken by single columns. It has 17 high summits in PET-MAD, of which r²SCAN+rVV10 refined 1.", "barrier_meV_per_formula_unit": {"r²SCAN+rVV10": 53.4, "r²SCAN": 44.7, "PBEsol": 48.4, "LDA": 58.6, "HSE06": 33.2}, "r²SCAN+rVV10": {"barrier_eV_per_cell": 2.56, "barrier_over_the_lowest_uniform_one": 0.24, "columns_at_the_top": {"under a fifth of the way": 10, "on their way": 1, "over four fifths of the way": 13}}, "top": {"r²SCAN+rVV10": {"a_A": 2.996, "c_A": 5.045, "c_over_a": 1.684, "mean_u": 0.5097, "least_and_most_buckling_of_a_column_A": [-0.88, 0.83], "volume_per_cation_site_A3": 19.6, "by_element": {"Zn": {"coordination": 3.9, "bond_A": 1.948, "bader_charge_e": 1.29}, "Be": {"coordination": 3.8, "bond_A": 1.66, "bader_charge_e": 1.76}, "O": {"coordination": 3.2, "bond_A": 1.764, "bader_charge_e": -1.49}}}, "gap_eV": {"r²SCAN+rVV10": 2.51, "HSE06": 3.87}}}, "changes": {"from": "ZnO, stress-free", "the barrier to uniform reversal by the layered hexagonal structure, in meV per formula unit": {"r²SCAN+rVV10": 115.8, "r²SCAN": 96.9, "PBEsol": 99.8, "LDA": 115.9, "HSE06": 80.4, "methods_agree_on_the_sign": "yes"}, "the barrier on the lowest free path found, in meV per formula unit": {"r²SCAN+rVV10": -13.5, "r²SCAN": -17.2, "PBEsol": -11.4, "LDA": -8.6, "HSE06": -22.5, "methods_agree_on_the_sign": "yes"}, "the polarisation that reverses by the layered hexagonal structure, in μC/cm²": {"r²SCAN+rVV10": 14.3, "r²SCAN": 14.1, "PBEsol": 14.2, "LDA": 14.2, "methods_agree_on_the_sign": "yes"}}, "r²SCAN+rVV10_structure_at_the_top_by_the_layered_hexagonal_structure": {"cell_A": [[9.224, 0.0, 0.0], [0.0, 10.651, 0.0], [0.0, 0.0, 9.583]], "fractional_positions": {"Zn": "0.0067 0.9826 0.9587; 0.1781 0.2577 0.9653; 0.0252 0.9935 0.4770; 0.1837 0.2562 0.4720; 0.0100 0.1628 0.7285; 0.1893 0.4285 0.7197; 0.9912 0.6563 0.2132; 0.1547 0.9135 0.2066; 0.0105 0.5095 0.4745; 0.0225 0.6843 0.7081; 0.2048 0.9124 0.7217; 0.3291 0.1724 0.2193; 0.4981 0.4251 0.2108; 0.4827 0.2568 0.4485; 0.5047 0.7506 0.9741; 0.5233 0.8933 0.2176; 0.4839 0.9169 0.7186; 0.8262 0.2516 0.9589; 0.6472 0.9984 0.4717; 0.8342 0.2523 0.4843; 0.6382 0.1785 0.7218; 0.8327 0.4242 0.7208; 0.6598 0.4911 0.9657; 0.8355 0.9239 0.2287; 0.6494 0.5086 0.4710; 0.8241 0.7427 0.4610; 0.6552 0.6598 0.7252; 0.8306 0.9157 0.7015", "Be": "0.9931 0.1835 0.2112; 0.1480 0.4169 0.2134; 0.0044 0.5144 0.9556; 0.1746 0.7427 0.0023; 0.1868 0.7468 0.4324; 0.3495 0.9976 0.0221; 0.4944 0.2374 0.9939; 0.3359 0.9808 0.4100; 0.3364 0.1820 0.7186; 0.4838 0.4214 0.7233; 0.3153 0.4942 0.9990; 0.3293 0.6501 0.1729; 0.3280 0.5178 0.4393; 0.4742 0.7447 0.4670; 0.3417 0.6598 0.7622; 0.6575 0.0037 0.9699; 0.6770 0.1742 0.2284; 0.8387 0.4129 0.2153; 0.8361 0.7516 0.9631; 0.6680 0.6526 0.2070", "O": "0.0020 0.0342 0.2160; 0.1414 0.2667 0.2145; 0.0099 0.1687 0.4918; 0.1957 0.4328 0.4751; 0.0166 0.9820 0.7253; 0.1903 0.2502 0.7289; 0.0048 0.1611 0.9574; 0.1581 0.4414 0.9645; 0.9931 0.4762 0.2309; 0.1830 0.7342 0.1947; 0.0302 0.6885 0.4485; 0.1951 0.8961 0.4470; 0.0089 0.5080 0.7087; 0.2042 0.7395 0.7480; 0.9985 0.6761 0.9788; 0.1994 0.9015 0.9875; 0.3432 0.9879 0.2178; 0.5288 0.2456 0.2302; 0.3300 0.1312 0.4399; 0.4681 0.4358 0.4421; 0.3418 0.0403 0.7249; 0.4650 0.2759 0.7153; 0.3503 0.1544 0.0054; 0.4713 0.3970 0.9983; 0.2978 0.4998 0.2031; 0.5051 0.7076 0.1918; 0.3303 0.6669 0.4478; 0.4755 0.8943 0.4516; 0.3620 0.5175 0.7419; 0.4778 0.7454 0.7531; 0.3199 0.6483 0.9907; 0.5063 0.9344 0.9907; 0.6674 0.0275 0.2314; 0.8322 0.2559 0.2159; 0.6551 0.1739 0.4922; 0.8277 0.4298 0.4825; 0.6592 0.0009 0.7179; 0.8289 0.2469 0.7332; 0.6417 0.1589 0.9625; 0.8607 0.4331 0.9616; 0.6950 0.5039 0.2086; 0.8031 0.7402 0.2381; 0.6254 0.6838 0.4867; 0.8361 0.9233 0.4607; 0.6370 0.4796 0.7350; 0.8338 0.7396 0.6940; 0.6953 0.6719 0.9544; 0.8114 0.9053 0.9758"}}, "notes_on_the_results": {"doubts": ["On the free path HSE06 has only a point at the r²SCAN+rVV10 top, and is much lower there. Its own top may lie elsewhere on that path and be higher."]}, "run_times": ["one route's r²SCAN+rVV10 relaxations and elastic bands in our DFT code, with starts and steps from PET-MAD (96 atoms): 1,086 s on 8 vCPUs (Intel Xeon).", "a search for paths with PET-MAD, and its r²SCAN+rVV10 saddles in our DFT code, 2 runs (96 atoms): 2,570 to 5,073 s each on 16 vCPUs (AMD EPYC).", "r²SCAN+rVV10 single points in our DFT code, with a search for lower electronic states and Bader charges (96 atoms): 294 s on 8 vCPUs (AMD EPYC).", "the phases, bands and saddle relaxed again in r²SCAN, in our DFT code, with steps from PET-MAD (96 atoms): 751 s on 8 vCPUs (AMD EPYC).", "r²SCAN single points in our DFT code, with a search for lower electronic states (96 atoms): 73 s on 8 vCPUs (AMD EPYC).", "the phases, bands and saddle relaxed again in PBEsol, in our DFT code, with steps from PET-MAD (96 atoms): 535 s on 8 vCPUs (AMD EPYC).", "PBEsol single points in our DFT code, with a search for lower electronic states (96 atoms): 117 s on 8 vCPUs (AMD EPYC).", "the phases, bands and saddle relaxed again in LDA, in our DFT code, with steps from PET-MAD (96 atoms): 561 s on 8 vCPUs (AMD EPYC).", "LDA single points in our DFT code, with a search for lower electronic states (96 atoms): 68 s on 8 vCPUs (Intel Xeon).", "HSE06 single points in our DFT code, with a search for lower electronic states (96 atoms): 28 s on one H100.", "r²SCAN+rVV10 single points in our DFT code, with a search for lower electronic states and Berry phases (96 atoms): 115 s on 8 vCPUs (AMD EPYC).", "r²SCAN single points in our DFT code, with a search for lower electronic states and Berry phases (96 atoms): 626 s on 8 vCPUs (Intel Xeon).", "PBEsol single points in our DFT code, with a search for lower electronic states and Berry phases (96 atoms): 145 s on 8 vCPUs (AMD EPYC).", "LDA single points in our DFT code, with a search for lower electronic states and Berry phases (96 atoms): 109 s on 8 vCPUs (Intel Xeon)."]}